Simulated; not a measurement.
{"formula": "InBi2", "space_group": "I4/mmm", "property": "orbital make-up of the electronic states", "method": {"name": "r²SCAN+rVV10, with Löwdin's projections of the states", "program": "our DFT code", "known_error": "In our tests on 61 crystals, our DFT code and VASP agreed within 0.05 eV on a centre and 1 point on a share nine times in ten, but another choice of orbitals often changes a share by 10 to 60% of itself, and typically moves a centre by 0.1 eV, or by 0.3 for an early metal's d and 0.7 for a metal's p."}, "notes": ["Our DFT code projects the states on free atoms' orbitals, made orthogonal by Löwdin's method, and our own script averages over energy, so counts and shares are approximate.", "A shell's centre is the mean energy of the middle 80% of its filled states, over all its element's atoms, and its marks are the means around their 10% and 90% points. Its count includes its share of the bonds, so a formally empty shell has one too.", "Energies are from the Fermi level, and states are counted down to −17 eV. A shell may have gaps between its marks, so its centre is a mean and needn't be a level. Weight in a distant band can pull a mark far out, and the centre too.", "Densities of states are of both spins, and are converged to about 5%, except beside narrow peaks and in dips. Those at the Fermi level are averaged over about 0.1 eV, so beside a steep edge they take in its tail.", "The rest of the states lies in shells that aren't named, such as most elements' outer s, or in no orbital, as between the atoms.", "These states are calculated without spin–orbit coupling, which would split Bi 6p and In 5p."], "caution": "The crystal's structure or ground state is in some doubt; see the notes after the results.", "values": {"filled_shells": {"In 5s": {"electrons_per_atom": 1.4, "centre_eV": -4.83, "lower_mark_eV": -8.2, "upper_mark_eV": -1.2}, "In 5p": {"electrons_per_atom": 1.8, "centre_eV": null, "lower_mark_eV": null, "upper_mark_eV": -0.7}, "Bi 6s": {"electrons_per_atom": 1.8, "centre_eV": -10.69, "lower_mark_eV": -12.5, "upper_mark_eV": -5.7}, "Bi 6p": {"electrons_per_atom": 3.0, "centre_eV": -2.61, "lower_mark_eV": -6.5, "upper_mark_eV": -0.5}}, "states_at_the_fermi_level_per_eV_per_atom": 0.42, "mean_states_per_eV_per_atom_in_ranges_from_the_fermi_level": {"−1.5 to 0 eV": 0.58, "−0.3 to 0 eV": 0.45, "0 to 0.3 eV": 0.4, "0 to 1.5 eV": 0.5}, "shares_at_the_fermi_level_percent": {"Bi 6p": 73, "In 5p": 12, "In 5s": 9, "Bi 6s": 3, "the rest": 3}, "states_at_the_fermi_level_per_eV_per_atom_of_its_element": {"In 5s": 0.12, "In 5p": 0.15, "Bi 6s": 0.019, "Bi 6p": 0.46}}, "structure": {"cell": {"a": 3.996, "c": 11.394}, "sites": [["In", "2a", 0, 0, 0], ["Bi", "4e", 0, 0, 0.3637]], "relaxed_in": "r²SCAN+rVV10", "starting_structure": "a calculated one from the Alexandria database"}, "ground_state": {"method": "r²SCAN+rVV10", "program": "our DFT code", "energy_above_hull_meV_per_atom": 136, "magnetic_order": "none"}, "notes_on_the_results": {"notes": ["Part of In 5p lies far down, among the s bands, which pull its lower mark down to −12.0 eV, and can pull its centre too, which comes out at −4.36 eV, so neither is given as a value.", "Within 1.5 eV of the Fermi level the density of states, per eV and atom and averaged over about 0.1 eV, is highest (0.69) at −0.80 eV. Within 1.5 eV of the Fermi level it is lowest (0.38) at +0.30 eV.", "The remaining notes are on the crystal's structure and ground state.", "The crystal's relaxation moved far from the starting structure.", "Another structure of this formula, one built by analogy with a form of TlBi₂, in space group P6/mmm, lies 35 meV per atom below the crystal."]}, "run_times": {"this_property": ["Our DFT code, r²SCAN+rVV10 single point with density of states (3 atoms, 10×10×10 k-mesh, 17×17×17 k-mesh for the density of states): 35 s on 4 vCPUs (Intel Xeon)."]}}